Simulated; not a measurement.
{"formula": "ZnCO3", "space_group": "R-3c", "property": "point defect", "of": {"defect": "Eu on Zn's site"}, "method": {"name": "HSE06 supercell at one k-point, with the atoms held where r²SCAN left them after a search in PBEsol, and corrected for its size", "program": "VASP 6.6.1, with our DFT code for the band gap and the permittivities, and pydefect 0.10.1 for the correction", "known_error": "Levels of a 4f shell weren't checked against measurement, but in r²SCAN Eu's lay 1.1 and 2.9 eV nearer the valence band, in two crystals, than an empirical model of spectra puts them."}, "notes": ["Charges from +3 to −1 were calculated, in a supercell of 110 atoms whose images lie 10.3 Å apart. There, at one mean-value k-point, away from Γ, VASP relaxed 16 defect structures with PBEsol, and then, with r²SCAN, the best at each charge that the defect held. A relaxation stops, often at its first step in the second functional, once it is predicted to gain under 4 meV more in the first or 8 meV in the second, and that gain is counted. One that runs out of steps may have up to 50 meV left. The size correction (after Kumagai and Oba) uses a static permittivity of 8.9 to 10.1 by axis.", "Where Eu has a partly filled d or f shell, its levels are less sure, since its structures and spins come from semilocal functionals, and a hybrid too can misplace such a shell. Spin–orbit coupling is left out, though it is strong in the f shell of Eu.", "Each charge's spin was set by Hund's rule. Only the nearest neighbours are listed, so longer bonds may be left out.", "The remaining notes are on the crystal's structure and ground state.", "The gap in r²SCAN is typically 20 to 30% too narrow, by our tests."], "caution": "Some of these results are doubtful; see the notes after them.", "values": {"host_band_gap_eV": 5.83, "stable_charges": [1, 0], "transition_levels": [{"charges": "+1/0", "above_valence_band_eV": 3.17, "below_conduction_band_eV": 2.66}]}, "structure": {"cell": {"a": 4.65, "c": 14.959}, "sites": [["Zn", "6b", 0, 0, 0], ["C", "6a", 0, 0, 0.25], ["O", "18e", 0.2763, 0, 0.25]], "relaxed_in": "r²SCAN", "starting_structure": "a measured one from the Crystallography Open Database"}, "ground_state": {"method": "r²SCAN", "program": "our DFT code", "energy_above_hull_meV_per_atom": 0, "magnetic_order": "none"}, "notes_on_the_results": {"notes": ["VASP then ran HSE06 on two of the defect's structures and on the perfect cell, with the atoms held. Those are the states that were stable in r²SCAN or might become so, with any other spin that lay lowest in PBEsol but that neither of the two could hold, and the hybrid hasn't tested any other charge. The valence-band top is the perfect cell's highest level, moved by r²SCAN's step from its k-point to the true top, and the gap of 5.8 eV is HSE06's by our DFT code.", "As the Fermi level rises through the gap, the defect's charge goes from +1 to 0. (+1/0) lies 3.17 eV above the valence-band top and 2.66 eV below the conduction-band bottom. No negative state was found to be stable in the gap.", "Counting from the valence-band top, the study from r²SCAN's energies, in the same gap, has (+1/0) at 2.98 eV.", "At a charge of +1, with six unpaired electrons and 99% of the atoms' spin on one Eu, it has 6 O at 2.28 to 2.32 Å, where Zn had 6 O at 2.11 Å. At a charge of 0, with seven unpaired electrons and 99% of the atoms' spin on one Eu, it has 6 O at 2.37 Å, where Zn had 6 O at 2.11 Å.", "HSE06 often makes so wide a gap too narrow, by a few tenths of an eV or, in the widest, by over 2 eV, so levels may lie further from one edge or both than is given, and one just inside the true gap may be missed.", "The remaining notes are on the crystal's structure and ground state.", "Learned potentials relaxed some other structures of this formula and put them higher, and DFT didn't calculate them, so one may still be lower."]}, "run_times": {"this_property": ["Our DFT code, r²SCAN single point (10 atoms, 100 k-points): 6 s on 4 vCPUs (AMD EPYC).", "Our DFT code, HSE06 single point with band energies (10 atoms, 4×4×4 k-mesh, bands at 2 k-points): 12 s on 16 vCPUs (AMD EPYC).", "Our DFT code, r²SCAN single point with band energies (10 atoms, 200 k-points, bands at 4 k-points): 6 s on 4 vCPUs (AMD EPYC).", "Our DFT code, r²SCAN DFPT Γ-point phonons, permittivity and Born charges with their ground state (10 atoms, 100 k-points, further k-points of its own for the field's response): 12 s on 16 vCPUs (AMD EPYC).", "pydefect, finite-size charge corrections, 18 runs: 2 to 3 s each on 4 vCPUs, summing to 43 s.", "Its runs, timed or not, include those on the perfect crystal, and the semilocal search for the defect's structures."]}}